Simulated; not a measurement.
{"formula": "Zn5Se4S", "space_group": "R3m", "property": "thermal expansion", "method": {"name": "the quasi-harmonic approximation to first order (Grüneisen's relation), by finite displacements in r²SCAN", "program": "The DFT code for the forces and stresses, with our own scripts for the phonons and their sums", "known_error": "In our test of r²SCAN on 31 insulators without moments, mostly simple and all bonded in three dimensions, the mean coefficient near 300 K was typically 9% from the measured one, and nine in ten were within 20%, while the seven whose axes were compared, all uniaxial, were typically 1 × 10⁻⁶/K off along an axis and 4 at worst, which a crystal that expands more may exceed."}, "notes": ["The phonons are frozen waves at 7 special wavevectors, in supercells of up to 40 atoms, with the crystal pulled and pushed by up to 0.8%.", "The modes and the stiffness are kept as at 0 K, so above 300 K a real crystal's coefficient usually rises further than these do.", "The full quasi-harmonic approximation, which lets the crystal soften as it swells and here, as a simplification, takes each frequency as a straight line in the strain, tends to overshoot in insulators.", "The listed modes are at the volume of 0 K, and their Grüneisen parameters are for pressure from all sides. A single mode's is less sure than a group's, above all at a low frequency.", "Left out are defects, melting and other changes of phase, and any anharmonicity beyond the modes' shift with strain.", "A mean coefficient is over the directions, and at one temperature unless a range is named. The bulk moduli are Reuss's bound. Those at 0 and 300 K are the static lattice's at those temperatures' volumes, so they have only the softening that comes from swelling. The modes are grouped by frequency, and their Grüneisen parameters are weighted by heat capacity. Those, the thermal pressures and any compliances are at the volume of 0 K with zero-point motion, and the mean coefficient is the thermal pressure over three times the modulus there.", "Wavevectors q are in the reciprocal axes of the conventional cell.", "The remaining notes are on the crystal's structure and ground state.", "The gap in r²SCAN is typically 20 to 30% too narrow, by our tests."], "values": {"mean_linear_expansion_at_300_K_1e-6_per_K": 7.8, "expansion_by_axis_at_300_K_1e-6_per_K": {"a": 7.8, "b": 7.8, "c": 7.7}, "thermal_pressure_by_axis_at_300_K_MPa_per_K": {"a": 1.5, "b": 1.5, "c": 1.6}, "compliances_at_0_K_per_TPa": {"S11 + S12": 7.28, "S13": -2.24, "S33": 9.45}, "mean_linear_expansion_by_temperature_1e-6_per_K": {"100 K": 3.6, "200 K": 6.9, "300 K": 7.8, "400 K": 8.1, "500 K": 8.3, "700 K": 8.4, "1000 K": 8.5, "1300 K": 8.5}, "mean_linear_expansion_from_300_to_1000_K_1e-6_per_K": 8.3, "fully_quasi_harmonic_expansion_at_300_K_1e-6_per_K": 8.0, "mean_gruneisen_parameter_at_300_K": 0.88, "mean_frequency_by_third_of_the_modes_cm-1": {"lowest": 73, "middle": 180, "highest": 239}, "gruneisen_parameter_by_third_of_the_modes": {"lowest": -0.4, "middle": 1.4, "highest": 1.7}, "part_of_mean_expansion_by_third_of_the_modes_1e-6_per_K": {"lowest": -1.1, "middle": 4.1, "highest": 4.8}, "thermal_pressure_at_300_K_MPa_per_K": 1.5, "zero_point_swelling_percent_of_volume": 0.43, "volume_at_300_K_Å3_per_atom": 22.27, "density_at_300_K_g_per_cm3": 5.03, "static_bulk_modulus_GPa": 68, "bulk_modulus_at_0_K_GPa": 66, "bulk_modulus_at_300_K_GPa": 65, "heat_capacity_at_constant_pressure_at_300_K_J_per_K_mol_atoms": 23.6, "specific_heat_at_300_K_J_per_g_K": 0.35, "calculated_wavevectors": [{"at": "q = (0, 0, 3/2)", "percent_of_zone": 6.2, "modes_as_cm-1_and_gruneisen_parameter": [[22, -0.2], [22, -0.2], [23, -0.3], [23, -0.3], [49, 1.2], [49, -0.9], [49, -0.9], [52, -1.0], [52, -1.0], [52, 1.2], [62, -0.9], [62, -0.9], [133, 1.0], [140, 1.1], [180, 0.66], [208, 1.76], [208, 1.76], [208, 1.72], [208, 1.72], [209, 1.8], [209, 1.8], [210, 1.86], [210, 1.86], [217, 1.6], [233, 1.26], [241, 1.25], [244, 2.18], [244, 2.18], [249, 1.18], [327, 1.11]]}, {"at": "q = (0, 1/4, 5/4)", "percent_of_zone": 25.0, "modes_as_cm-1_and_gruneisen_parameter": [[46, -0.7], [46, -0.7], [59, -0.5], [61, -0.6], [62, -0.2], [68, -0.9], [78, -0.1], [80, -0.1], [86, 0.1], [98, 0.3], [110, 1.2], [118, 1.1], [139, 1.1], [151, 1.2], [170, 1.09], [201, 1.59], [207, 1.86], [209, 1.85], [209, 1.87], [209, 1.82], [210, 1.88], [211, 1.93], [213, 1.74], [223, 1.6], [228, 1.61], [233, 1.29], [240, 1.21], [251, 2.14], [289, 1.42], [303, 1.39]]}, {"at": "q = (1/4, 0, 1)", "percent_of_zone": 12.5, "modes_as_cm-1_and_gruneisen_parameter": [[47, -0.8], [53, -0.4], [56, -0.4], [59, -0.1], [64, -0.8], [67, -0.9], [74, -0.3], [78, -0.1], [90, 0.1], [97, 0.4], [105, 1.1], [124, 1.1], [140, 1.2], [149, 1.1], [170, 1.11], [202, 1.58], [207, 1.79], [208, 1.89], [209, 1.85], [209, 1.82], [210, 1.89], [211, 1.93], [213, 1.8], [224, 1.6], [227, 1.61], [234, 1.31], [240, 1.2], [251, 2.14], [289, 1.42], [303, 1.39]]}, {"at": "q = (1/2, 0, 1/2)", "percent_of_zone": 6.2, "modes_as_cm-1_and_gruneisen_parameter": [[57, -1.3], [58, -1.2], [66, -1.0], [68, -1.1], [71, -1.2], [78, -0.7], [82, -0.4], [86, 0.0], [88, 0.0], [93, 0.1], [160, 1.1], [161, 1.1], [175, 0.8], [182, 1.26], [190, 1.23], [207, 1.31], [208, 1.63], [210, 1.61], [211, 1.92], [211, 1.57], [212, 1.9], [213, 1.95], [214, 1.99], [214, 1.83], [218, 1.78], [221, 1.77], [222, 1.75], [258, 2.11], [290, 1.46], [296, 1.51]]}, {"at": "q = (0, 1/2, 1)", "percent_of_zone": 12.5, "modes_as_cm-1_and_gruneisen_parameter": [[59, -1.2], [62, -1.1], [67, -0.5], [70, -1.1], [71, -1.2], [73, -0.5], [75, -0.9], [86, 0.0], [90, -0.1], [96, 0.0], [165, 0.9], [165, 1.0], [169, 1.2], [172, 1.12], [200, 1.18], [203, 1.29], [209, 1.52], [210, 1.58], [211, 1.91], [212, 1.74], [212, 1.9], [213, 1.95], [214, 1.99], [214, 1.89], [218, 1.7], [221, 1.76], [222, 1.76], [258, 2.11], [290, 1.46], [296, 1.51]]}, {"at": "q = (1/4, 1/4, 3/4)", "percent_of_zone": 25.0, "modes_as_cm-1_and_gruneisen_parameter": [[65, -0.7], [70, -0.7], [73, -0.6], [78, -0.5], [85, -0.1], [87, -0.1], [90, 0.0], [92, 0.0], [97, 0.1], [104, 0.4], [147, 1.1], [154, 1.1], [162, 1.2], [171, 1.21], [180, 1.23], [192, 1.39], [203, 1.53], [208, 1.89], [209, 1.85], [211, 1.67], [211, 1.72], [213, 1.92], [214, 2.0], [223, 1.78], [225, 1.69], [226, 1.81], [228, 1.56], [267, 1.77], [290, 1.58], [297, 1.52]]}, {"at": "q = (1/4, 1/4, 3/2)", "percent_of_zone": 12.5, "modes_as_cm-1_and_gruneisen_parameter": [[66, -0.6], [70, -0.7], [74, -0.7], [76, -0.5], [85, 0.0], [87, -0.1], [89, 0.0], [92, -0.1], [97, 0.2], [104, 0.4], [148, 1.1], [152, 1.2], [165, 1.2], [169, 1.2], [181, 1.23], [191, 1.4], [204, 1.56], [207, 1.82], [209, 1.77], [210, 1.72], [211, 1.78], [212, 1.93], [215, 2.0], [223, 1.78], [225, 1.7], [226, 1.81], [228, 1.56], [267, 1.77], [290, 1.58], [297, 1.52]]}]}, "structure": {"cell": {"a": 3.967, "c": 48.6}, "sites": [["Zn", "3a", 0, 0, 0], ["Zn", "3a", 0, 0, 0.1978], ["Zn", "3a", 0, 0, 0.3956], ["Zn", "3a", 0, 0, 0.5988], ["Zn", "3a", 0, 0, 0.7968], ["Se", "3a", 0, 0, 0.1474], ["Se", "3a", 0, 0, 0.5484], ["Se", "3a", 0, 0, 0.7464], ["Se", "3a", 0, 0, 0.9495], ["S", "3a", 0, 0, 0.3476]], "relaxed_in": "r²SCAN", "starting_structure": "a calculated one from the Materials Project"}, "ground_state": {"method": "r²SCAN", "program": "dft", "energy_above_hull_meV_per_atom": 8, "magnetic_order": "none"}, "notes_on_the_results": {"notes": ["As a check, a set that samples the zone more coarsely (2 special wavevectors, in supercells of up to 40 atoms) gives a mean coefficient of 8.1 × 10⁻⁶/K and a mean Grüneisen parameter of 0.92, both at 300 K. Along an axis the two sets' coefficients differ by up to 0.5 × 10⁻⁶/K. Both sets were chosen by the learned potentials PET-OMAD and PET-MAD, which give 6.8 and 8.3 × 10⁻⁶/K for the mean coefficient at 300 K, on structures that the potentials relaxed and DFT didn't.", "In the coarser set of wavevectors, the Grüneisen parameters of the groups of modes differ by up to 0.10, and their mean frequencies by up to 4%.", "Modes with a negative Grüneisen parameter cancel 14% of what the rest adds to the mean coefficient. In the coarser set that share is 11%.", "In DFT the crystal has no imaginary mode at the wavevectors that were calculated for these numbers, near the volume that zero-point motion gives it. It is stable throughout the zone in the learned potentials PET-OMAD, PET-MAD and PET-OMat, on structures that the potentials relaxed and DFT didn't.", "A separate calculation of its harmonic spectrum, by frozen waves, found no imaginary mode at its own wavevectors."]}, "run_times": {"this_property": ["The learned potential PET-OMAD, relaxation, and quasi-harmonic phonons in supercells (10-atom unit cell): 44 s on 4 vCPUs (AMD EPYC).", "The learned potential PET-MAD, relaxation, and quasi-harmonic phonons in supercells (10-atom unit cell): 62 s on 4 vCPUs (AMD EPYC).", "The learned potential PET-OMat, relaxation, and quasi-harmonic phonons in supercells (10-atom unit cell): 43 s on 4 vCPUs (AMD EPYC).", "r²SCAN single point (10 atoms, 128 k-points): 19 s on 4 vCPUs (AMD EPYC).", "r²SCAN single point, 27 runs (10 atoms, 128 k-points): 10 to 17 s each on 4 vCPUs (AMD EPYC), summing to 6.6 min.", "r²SCAN single point, 540 runs: from 13 s (20 atoms, 64 k-points) to 74 s (40 atoms, 32 k-points) on 16 vCPUs, summing to 5.5 h.", "Together these used 89 vCPU-hours."]}}